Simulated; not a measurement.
{"formula": "CeSc2WO8", "space_group": "Cmmm", "property": "refractive index and optical absorption", "method": {"name": "r²SCAN by independent particles, moved to HSE06's gap, without excitons, local fields, phonons or spin–orbit coupling", "program": "dft", "known_error": "In our tests on 54 crystals with direct gaps over 1.2 eV, it missed the refractive index measured below the gap by 3% on average, while Abbe numbers were about a quarter too high, and absorption near the edge was often only half the measured."}, "notes": ["If p, d or f levels of W form a band edge, spin–orbit coupling mixes them, which can brighten a weak or forbidden transition, though not one that parity forbids, and can shrink the spread between polarisations. r²SCAN misplaces the f levels of Ce, so the transitions from or to them are unreliable.", "The onsets share the error of HSE06's gap. In our three tests on gaps that end in an empty f level, HSE06 without spin–orbit coupling lay 0 to 1.1 eV above the measured optical gap.", "Coordinates of k are in the reciprocal axes of the conventional cell.", "The remaining notes are on the crystal's structure and ground state.", "The gap in r²SCAN is typically 20 to 30% too narrow, by our tests.", "With spin–orbit coupling a gap in r²SCAN is usually too narrow, so it needn't be nearer the real one than the gap without."], "caution": "Some of these results are doubtful; see the notes after them.", "values": {"refractive_index_at_long_wavelengths": 2.17, "electronic_permittivity": 4.7, "refractive_index_at_589_nm": 2.23, "refractive_index_at_589_nm_by_polarisation": {"along a": 2.32, "along b": 2.1, "along c": 2.28}, "birefringence_at_long_wavelengths": 0.2, "birefringence_at_589_nm": 0.227, "abbe_number": 24, "onset_of_direct_absorption_at_1_per_μm_eV": 3.91, "onset_above_band_gap_eV": 0.32, "onset_of_direct_absorption_at_10_per_μm_eV": 4.76, "direct_absorption_at_589_nm_per_μm": 0, "efficiency_of_an_ideal_solar_cell_0.5_μm_thick_by_direct_absorption_percent": 0.2}, "structure": {"cell": {"a": 6.733, "b": 6.811, "c": 6.61}, "sites": [["Ce", "2a", 0, 0, 0], ["Sc", "4l", 0, 0.5, 0.2569], ["W", "2d", 0, 0, 0.5], ["O", "4g", 0.3143, 0, 0], ["O", "4h", 0.2867, 0, 0.5], ["O", "8n", 0, 0.1918, 0.2877]], "relaxed_in": "r²SCAN", "starting_structure": "a calculated one from the Alexandria database"}, "ground_state": {"method": "r²SCAN", "program": "dft", "energy_above_hull_meV_per_atom": 67, "magnetic_order": "none"}, "notes_on_the_results": {"notes": ["Every transition is moved up by 1.56 eV, which makes the least direct gap 3.63 eV, as in HSE06. The band gap in HSE06 is 3.59 eV, and without phonons nothing is absorbed between the two.", "The transition across r²SCAN's least direct gap, at the zone-boundary point k = (0, 1, 0.5), is forbidden or nearly so: its Kane energy 2|p|²/m is under 0.01 eV. The first transition at that point whose mean Kane energy is 1 eV or more lies 2.78 eV higher.", "Some polarisation reaches 1 per μm at 3.80 eV, and at 4.05 eV all of them do, a spread of 0.26 eV. By axis, it is first reached at 4.05 eV along a, 3.80 eV along b and 3.90 eV along c.", "Up to 11 eV, the mean ε₂, smoothed by 0.1 eV, has peaks of 8.2 at 6.3 eV and 4.3 at 7.8 eV.", "Spin–orbit coupling, which is left out, narrows the least direct gap by 0.07 eV, and may move the onsets by as much."]}, "run_times": {"this_property": ["HSE06 single point with band energies (12 atoms, 64 k-points, bands at 2 k-points): 43 s on 16 vCPUs (Intel Xeon).", "r²SCAN single point with independent-particle optics (12 atoms, 108 k-points, 110 bands, k·p interpolation between the k-points): 81 s on 4 vCPUs (Intel Xeon).", "r²SCAN single point with independent-particle optics (12 atoms, 108 k-points, 1 k-point for the optics, 45 empty bands): 32 s on 4 vCPUs (Intel Xeon).", "Together these used 19 vCPU-minutes."]}}